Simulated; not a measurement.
{"film": "Mo", "face": "Mo(110)", "precursor": "MoO2F2", "co_reactants": ["B2H6"], "about": "A calculated cycle of thermal atomic layer deposition (ALD), in growth on one face of the film itself, so it says nothing of nucleation on another material. Its values are calculated, and use a measurement only where they say so. The precursor and the process may never have been tried, and volatility wasn't calculated. * marks an adsorbed species, (g) a gas and (s) a solid. Formulas show which atoms are joined, and no multiple bonds.", "caveat": "In rev-vdW-DF2's tests of this slab with Cl, CO and an adatom, a finer k-mesh than the energies' moved an energy of adsorption by up to 0.03 eV (1.5%), a wider cell (where the site was the same) by 0.02 eV (0.8%), and more held layers by 0.02 eV (0.9%), where the percentages are of those energies' mean size.", "series": ["Thermal ALD on Mo(110) with B2H6, in which the metal's precursor changes", "Thermal ALD on Mo(110) from MoO2F2, in which the co-reactant changes", "Thermal ALD from MoO2F2 and B2H6, in which the film or its face changes"], "conditions": "MoO2F2 at 10 Pa for 2 s, then B2H6 at 100 Pa for 10 s, each followed by 5 s in vacuum. Single BH3 units are in equilibrium with larger molecules, which are taken to land as such units with no barrier.", "method": {"slab": "The slab was cut from the crystal at rev-vdW-DF2's lattice (a = 3.149 Å), and is 6.7 Å thick, with its lowest 50% of atoms held.", "dft": "Plane-wave PAW DFT in our DFT code. Each adsorbed fragment and each step was calculated alone on a slab about 11 to 14 Å wide. Learned potentials proposed poses and paths, and rev-vdW-DF2 gave the structures and the adsorbates' harmonic vibrations. r²SCAN+rVV10, optB88-vdW and RPBE are single points on those. optB88-vdW is close kin to rev-vdW-DF2, so their agreement shows little. RPBE has no dispersion, and can leave a molecule unbound on those structures, which acts as a false barrier to its landing, so its kinetics means little for bulky precursors.", "network": "The steps were listed by rule: the loss of each ligand, the scissions of small fragments, chosen transfers of H and of ligands, and the ways to volatile products. A step outside that list may be faster. A metal complex or silane that any of our cycles doses is taken only in the pose in which it lands, even where a step makes it on the face. Some have a form that is lower by 0.2 to about 2 eV, so such a step can be far too slow.", "rates": "Harmonic transition-state theory, on the adsorbates' own modes less a saddle's lowest, with those under 50 cm⁻¹ raised to that, and ideal gases with their full entropy. There's no tunnelling, and equivalent paths count once. Diffusion and a molecule's landing in its adsorbed state are assumed to have no barrier. An atom joins or leaves a solid, with no barrier, as a bare adatom. On a flat face a lone one usually lies well above the solid, so the last ligand may leave more easily at a real step or island. A metal atom can also do so with one of the face's O, as at a kink, and in a further run with one halogen. Either can give etching, which may or may not be real. Where DFT's layers of a compound film's own elements, or of Al or Zn, gather into islands, atoms also pass straight between those and the solids, which can speed etching as well as growth, though a step's values are a lone adatom's. Other atoms first have to leave theirs.", "simulation": "Our own mean-field rate equations, with 15 sites a nm² and nothing fitted to measurements, ran from the clean face for up to 100 cycles. Residues can go on building up for thousands, so even a growth that isn't marked as still changing may later fall, or stop. By-products never return, one with a metal, Si or B but no C or H leaves no faster than its vapour pressure in that functional allows (where it isn't also a reactant, and the calculated solids and 100 Pa of O2 can make it up; RPBE's is often many powers of ten above the others', and can give false etching), and the face keeps its structure. In a cycle, residues stay on top and block the face, and a solid that their chemical potentials favour is only noted. The precursor was also run by itself, on the steps that all its cycles on this face share, and once more with its metal's carbides, nitrides, oxides and phosphides free to grow and one atomic layer of the film within reach. Any carbon of its own can also become graphite, with no barrier, in a third such run, and in no other. In those three its own O, and its N except on a nitride, are crowded as its other fragments are. No other solid has a surface of its own, so the model can miss the growth of an oxide that ends a real window. The cycles ended sooner only where they repeated exactly, or were very slow to integrate. Any others are marked as still changing if their deposit varied by over 5% plus 0.005 atoms a nm² in the last 30, unless they swing. A swing's mean can depend on the time steps. Si or B that nothing takes up stays adsorbed, so its dose limits itself by assumption. Bare foreign adatoms that are under 1e-20 a site name no solid, unless the face also holds islands of them, or bare carbon chains.", "crowding": "A fragment's binding weakens as in DFT's layers of it, or of one with the same two or more atoms other than H, and steeply beyond the densest, which a small cell can make too sharp for a large ligand. Any other, and NH3, is raised by the layer's spreading pressure times its van der Waals footprint, and if it's volatile by at most its binding. Any attraction in DFT's layers is left out, unless single atoms gather into islands. A gas with a calculated vapour pressure counts as volatile above 1e-4 Pa, a sharp switch that can itself start or stop the growth. Only this cycle's own layers lend their curves, so another cycle on this face may crowd the same fragment differently. A molecule that may lie on top of the layer takes almost no room, so one that evaporates slowly can pile up past a layer. A metal complex's saddle is raised as its reactants are, and any other by the mean of its two sides. There are no hydrogen bonds between unlike species, so NH3 and H2O are hindered too much. In 5678 of our rev-vdW-DF2 calculations of a fragment or a saddle in a layer of another, made after this rule was chosen, the mean rise was 0.52 eV, and 0.80 eV by this rule, whose mean error was 0.50 eV (77% of the rises' mean size). 40% of those layers were of O, CO, Cl or F, and 75% on pure metals. A full layer can jam, since a step's products need their whole size in it, which can give a false lack of growth. Growth can be very sensitive to those sizes: making one residue 7% smaller cut one cycle's a hundredfold, and giving fragments that differ only in H their own sizes, in place of one, moved some onsets by over 200 K, in several functionals alike. The model also assumes that H crowds only H, that bare metal atoms crowd only each other, that a co-reactant's own O, N, halogen, Si, B, Al or Zn species crowd only each other (but for O beside a halide or oxide precursor), and that all the rest crowd each other. In DFT's layers those groups do crowd each other. The assumption stands in for a real layer's defects and for reactions on top of it, so the groups' amounts can add up to more than a real face holds. One further run has a single group. B with one or two H or halogens and no layer of its own is assumed to be crowded as B is, since by its footprint a full layer of B could never leave."}, "checks_against_measurements": ["This model missed our pass mark against published processes (70% of each outcome right, and temperatures within 50 K, better than guessing their median and 75% in order). So did an earlier version, whose cases guided its changes. It ran at its own doses, on flat faces, and is fitted to no case, but wasn't built blind to any. Growth counted, self-limited or not, at any temperature that the paper tried, unless one foreign solid stayed favoured. The figures are rev-vdW-DF2's. Its new cases are too few for a pass. Of 6 processes that grew the metal, it grew it in 3, but all of those are just old cases with one more dose. In 6 that grew an oxide or a nitride, it grew no metal, but nothing else either. For 7 precursors, its temperatures of decomposition were a mean 219 K from the published ones (42% of the absolute temperature; +162 K with its sign), or 120 K (23%; +40 K) if their carbon can become graphite, against 85 K for guessing their median. Many of the published ones are only upper bounds, and one is disputed. On the old cases, which are no test of the changes, it grew the metal in 19 of the 24 that did (RPBE in 4, and rev-vdW-DF2 in 2 if every adsorbate crowds every other), and wrongly in 3 of the 11 that didn't. It was off by 78 K (16%; +58 K) in 18 lowest reported temperatures of growth, against 47 K for guessing, and by 267 K (50%; +255 K) in 8 of decomposition, or 126 K (24%; +37 K) with graphite, against 86 K. Temperatures outside 50 to 650 °C count as those ends, and without graphite 9 of the 15 precursors didn't decompose below 650 °C. Most of the processes that grew the metal burn the ligands of Ru, Rh or Ir, and none confirms the model's growth from a chloride, or of a silicide or an aluminide.", "Against the tabulated enthalpies of 26 whole reactions of 12 precursors (halides, carbonyls and RuO₄), for each molecule of precursor, the mean absolute error was 1.57 eV (47% of the mean size) in rev-vdW-DF2, 1.59 (47%) in r²SCAN+rVV10, 1.94 (57%) in optB88-vdW and 1.76 (52%) in RPBE. Every one was too far uphill in every method, so the methods' spread doesn't show this error. VASP repeated three of them in all but RPBE, and was a further 0.05 to 0.36 eV uphill (2% to 13% of the error). In rev-vdW-DF2, 93 differences between them of over 0.3 eV (5.1 on average) were 15% off, and 95% had the right sign. So rev-vdW-DF2 missed our pass mark (0.5 eV and 15%). For 3 that burn two precursors' ligands, the mean absolute error was 5.53 eV (8.9% of the mean size) in rev-vdW-DF2, 4.46 (7.1%) in r²SCAN+rVV10, 5.67 (9.1%) in optB88-vdW and 4.88 (7.8%) in RPBE. So rev-vdW-DF2 missed our pass mark (the same).", "Against 15 barriers of small molecules on Ru, Rh, Ir and NiAl, derived from measurements (three are those of functionals that match molecular beams, one of them RPBE), the mean absolute error was 0.41 eV (46% of the mean size) in rev-vdW-DF2, 0.50 (55%) in r²SCAN+rVV10, 0.35 (39%) in optB88-vdW and 0.16 (18%) in RPBE. On average rev-vdW-DF2 put the 7 from the gas 0.56 eV (77%) too low, the 5 splittings on the surface 0.29 eV (31%) too low and the 3 recombinations 0.28 eV (22%) too high. In rev-vdW-DF2, 29 differences between them of over 0.2 eV (0.87 on average) were 58% off, and 86% had the right sign. So rev-vdW-DF2 missed our pass mark (0.2 eV and 25%, with differences under 50% off and 85% right in sign). RPBE met it. Trends between faces are barely tested. No measured case had a halogen, a precursor or a large ligand, or was on Mo or a silicide.", "Against 9 binding energies of H, O and small molecules on Ru, Rh and Ir, derived from measurements, the mean absolute error was 0.33 eV (29% of the mean size) in rev-vdW-DF2, 0.49 (43%) in r²SCAN+rVV10, 0.33 (29%) in optB88-vdW and 0.29 (25%) in RPBE. In rev-vdW-DF2, all of them were too strong. RPBE's error is mostly that of NH₃ and two alkanes, which it binds too weakly or not at all. In rev-vdW-DF2, 7 differences between them of over 0.2 eV (0.61 on average) were 25% off, and 100% had the right sign. So rev-vdW-DF2 missed our pass mark (0.2 eV and 25%, with differences under 50% off and 85% right in sign). Trends between faces are barely tested. No measured case had a halogen, a precursor or a large ligand, or was on Mo or a compound."], "this_network": {"fragments": 42, "steps": {"with a saddle": 61, "with an estimated top": 2, "dropped, since a fragment of theirs falls apart by itself": 1}, "layers": 6}, "how_steps_are_given": "Each functional's list is the reaction energy and the barrier (electronic, in eV), and log10 of the rate constant per second at 200, 300 and 400 °C. All are for the bare face, and count from reactants that lie apart, so crowding changes them. A rate is the constant times each reactant's coverage, and a landing's is for one site at its dose's pressure. The bonds and the prefactor are rev-vdW-DF2's, and the prefactor goes with the electronic barrier at 300 °C. The lists of fastest steps rank only scissions, chosen transfers and desorption, and not additions or most other reverse steps, which may be faster.", "cycle": {"simulation": "rev-vdW-DF2's at 400 °C", "outcome": "no growth of Mo, with solid B favoured", "route": "A closed route for one unit of film, which doesn't run at any useful rate. It's pieced together from the commonest steps in any of that simulation's cycles, with a preference for taking up a co-reactant and for ordinary by-products.", "net": {"reaction": "MoO2F2(g) + 8/3 BH3(g) → Mo(s) + 2/3 BF3(g) + 2 BH2OH(g) + H2(g)", "electronic energy, and free energy at 200, 300 and 400 °C with each gas at 1 bar, in eV": {"rev-vdW-DF2": [-5.21, -4.84, -4.81, -4.78], "r²SCAN+rVV10": [-5.46, -5.08, -5.05, -5.02], "optB88-vdW": [-4.93, -4.56, -4.53, -4.5], "RPBE": [-4.42, -4.05, -4.02, -3.99]}, "agreement": "The functionals agree on the sign at 300 °C, where they differ by up to 1.03 eV, or 22% of its mean size.", "by_other_methods": {"about": "Enthalpy at 298 K, partly from measurement. The gases and the solid's free atoms are in each method, in Gaussians, with rev-vdW-DF2's vibrations. The atoms condense by their elements' measured enthalpies of sublimation (CRC Handbook, 2000), and a compound forms from its elements in rev-vdW-DF2. It has no spin–orbit coupling, whose lowering of a heavy atom would put deposition further downhill. No rate or simulation uses it. Against the tabulated enthalpies of 12 reductions of gaseous halides and oxides by H₂, the mean absolute error was 0.46 eV (20% of the mean size) in ωB97M-V, 0.55 (23%) in ωB97M(2) and 0.35 (15%) in CCSD(T). So ωB97M-V missed our pass mark (0.5 eV and 15%). On the 26 reactions by which the slabs' methods were checked, the mean absolute error was 0.72 eV (21% of the mean size) in ωB97M-V, 0.85 (25%) in ωB97M(2) and 0.32 (9.4%) in CCSD(T). On the 3 that burn ligands, the mean absolute error was 1.68 eV (2.7% of the mean size) in ωB97M-V, 1.68 (2.7%) in ωB97M(2) and 0.32 (2.1%) in CCSD(T) (on the 1 that gave a value). No scored case had Rh or Ir.", "enthalpy_at_25_°C_eV": {"CCSD(T)": -6.43, "ωB97M-V": -6.78, "ωB97M(2)": -5.89}}}, "doses": [{"dose": "MoO2F2", "sum": "MoO2F2(g) + 2/3 B* → Mo(s) + 2/3 BF3(g) + 2 O*", "steps": [{"step": "MoO2F2(g) → MoO2F2*", "rev-vdW-DF2": [-4.05, 0.0, 3.8, 3.8, 3.7], "r²SCAN+rVV10": [-4.54, 0.0, 3.8, 3.8, 3.7], "optB88-vdW": [-4.08, 0.0, 3.8, 3.8, 3.7], "RPBE": [-2.51, 0.0, 3.8, 3.8, 3.7]}, {"step": "MoO2F2* → MoO2F* + F*", "times": "1/3", "rev-vdW-DF2": [-0.27, 0.45, 8.3, 9.2, 9.7], "r²SCAN+rVV10": [-0.36, 0.43, 8.5, 9.3, 9.9], "optB88-vdW": [-0.27, 0.42, 8.7, 9.4, 10.0], "RPBE": [-0.16, 0.48, 8.0, 8.9, 9.5], "bonds_at_the_saddle": "Mo–F 2.96 Å", "log10_prefactor": 13.1}, {"step": "MoO2F2* + B* → MoO2F* + BF*", "times": "2/3", "rev-vdW-DF2": [-0.64, 0.41, 8.3, 9.0, 9.6], "r²SCAN+rVV10": [-0.55, 0.5, 7.3, 8.2, 8.9], "optB88-vdW": [-0.62, 0.44, 7.9, 8.7, 9.3], "RPBE": [-0.71, 0.45, 7.8, 8.7, 9.3], "bonds_at_the_saddle": "Mo–F 2.05 Å, F–B 1.89 Å", "log10_prefactor": 12.6}, {"step": "MoO2F* → MoOF* + O*", "rev-vdW-DF2": [-0.43, 0.25, 10.0, 10.4, 10.8], "r²SCAN+rVV10": [-0.43, 0.22, 10.3, 10.7, 11.0], "optB88-vdW": [-0.46, 0.22, 10.3, 10.7, 11.0], "RPBE": [-0.49, 0.2, 10.5, 10.9, 11.1], "bonds_at_the_saddle": "Mo–O 2.97 Å", "log10_prefactor": 12.6}, {"step": "MoOF* → MoF* + O*", "rev-vdW-DF2": [-0.1, 0.67, 5.5, 6.8, 7.6], "r²SCAN+rVV10": [-0.15, 0.67, 5.6, 6.8, 7.7], "optB88-vdW": [-0.11, 0.65, 5.8, 7.0, 7.9], "RPBE": [-0.21, 0.56, 6.7, 7.7, 8.5], "bonds_at_the_saddle": "Mo–O 3.62 Å", "log10_prefactor": 12.7}, {"step": "MoF* → Mo* + F*", "rev-vdW-DF2": [0.16, 0.58, 6.5, 7.6, 8.3], "r²SCAN+rVV10": [0.12, 0.62, 6.1, 7.2, 8.0], "optB88-vdW": [0.13, 0.55, 6.8, 7.8, 8.5], "RPBE": [0.41, 0.72, 5.0, 6.3, 7.3], "bonds_at_the_saddle": "Mo–F 2.80 Å", "log10_prefactor": 12.7}, {"step": "BF* + F* → BF2*", "times": "2/3", "rev-vdW-DF2": [0.52, 0.8, 4.3, 5.8, 6.8], "r²SCAN+rVV10": [0.61, 0.89, 3.3, 4.9, 6.1], "optB88-vdW": [0.51, 0.8, 4.3, 5.7, 6.8], "RPBE": [0.43, 0.83, 4.0, 5.5, 6.6], "bonds_at_the_saddle": "F–B 1.86 Å", "log10_prefactor": 12.8}, {"step": "BF2* + F* → BF3*", "times": "2/3", "rev-vdW-DF2": [-0.1, 0.27, 9.0, 9.5, 9.8], "r²SCAN+rVV10": [-0.11, 0.28, 8.9, 9.4, 9.8], "optB88-vdW": [-0.06, 0.29, 8.8, 9.3, 9.7], "RPBE": [-0.06, 0.34, 8.3, 8.9, 9.4], "bonds_at_the_saddle": "B–F 1.83 Å", "log10_prefactor": 11.9}, {"step": "BF3* → BF3(g)", "times": "2/3", "rev-vdW-DF2": [0.65, 0.65, 9.7, 10.8, 11.5], "r²SCAN+rVV10": [0.89, 0.89, 7.1, 8.7, 9.7], "optB88-vdW": [0.66, 0.66, 9.5, 10.7, 11.4], "RPBE": [-0.05, 0.0, 13.0, 13.1, 13.1], "log10_prefactor": 16.5}, {"step": "Mo* → Mo(s)", "reaction_energy_eV": {"rev-vdW-DF2": -1.12, "r²SCAN+rVV10": -1.18, "optB88-vdW": -1.03, "RPBE": -0.99}}]}, {"dose": "B2H6", "sum": "8/3 BH3(g) + 2 O* → 2 BH2OH(g) + H2(g) + 2/3 B*", "steps": [{"step": "BH3(g) → BH3*", "times": "8/3", "rev-vdW-DF2": [-2.97, 0.0, 0.8, 2.4, 3.6], "r²SCAN+rVV10": [-3.18, 0.0, 0.1, 1.9, 3.2], "optB88-vdW": [-2.81, 0.0, 1.4, 2.9, 4.0], "RPBE": [-2.44, 0.0, 1.3, 2.9, 4.0]}, {"step": "BH3* → BH2* + H*", "times": "8/3", "rev-vdW-DF2": [-0.2, 0.4, 10.1, 10.7, 11.2], "r²SCAN+rVV10": [-0.29, 0.36, 10.5, 11.1, 11.5], "optB88-vdW": [-0.17, 0.42, 9.8, 10.5, 11.0], "RPBE": [-0.19, 0.35, 10.6, 11.1, 11.5], "bonds_at_the_saddle": "B–H 1.78 Å", "log10_prefactor": 14.2}, {"step": "BH2* → BH* + H*", "times": "2/3", "rev-vdW-DF2": [0.1, 0.41, 9.3, 10.0, 10.5], "r²SCAN+rVV10": [0.04, 0.4, 9.4, 10.1, 10.5], "optB88-vdW": [0.12, 0.42, 9.2, 9.9, 10.4], "RPBE": [0.12, 0.38, 9.6, 10.3, 10.7], "bonds_at_the_saddle": "B–H 1.79 Å", "log10_prefactor": 13.6}, {"step": "BH* → B* + H*", "times": "2/3", "rev-vdW-DF2": [-0.02, 0.42, 8.9, 9.6, 10.1], "r²SCAN+rVV10": [-0.08, 0.39, 9.2, 9.9, 10.3], "optB88-vdW": [0.0, 0.47, 8.4, 9.2, 9.7], "RPBE": [0.01, 0.44, 8.7, 9.4, 9.9], "bonds_at_the_saddle": "B–H 1.79 Å", "log10_prefactor": 13.3}, {"step": "H* + O* → OH*", "times": "2", "rev-vdW-DF2": [1.12, 1.76, -4.9, -1.6, 0.7], "r²SCAN+rVV10": [1.17, 1.86, -5.9, -2.5, 0.0], "optB88-vdW": [1.12, 1.82, -5.4, -2.1, 0.3], "RPBE": [1.11, 1.74, -4.6, -1.4, 0.8], "bonds_at_the_saddle": "O–H 1.16 Å", "log10_prefactor": 13.9}, {"step": "BH2* + OH* → BH2OH*", "times": "2", "rev-vdW-DF2": [0.26, 0.98, 2.0, 3.9, 5.2], "r²SCAN+rVV10": [0.38, 1.11, 0.6, 2.7, 4.2], "optB88-vdW": [0.27, 0.95, 2.4, 4.2, 5.5], "RPBE": [0.16, 0.92, 2.6, 4.4, 5.6], "bonds_at_the_saddle": "B–O 2.12 Å", "log10_prefactor": 12.5}, {"step": "BH2OH* → BH2OH(g)", "times": "2", "rev-vdW-DF2": [2.17, 2.17, -5.3, -1.3, 1.5], "r²SCAN+rVV10": [2.42, 2.42, -7.9, -3.5, -0.4], "optB88-vdW": [2.05, 2.05, -3.9, -0.2, 2.4], "RPBE": [1.47, 1.47, 2.2, 4.9, 6.7], "log10_prefactor": 17.8}, {"step": "2 H* → H2*, with no saddle by assumption", "note": "Many starts of H2* fell apart as they relaxed on the learned potential PET-MAD, so the simulation lets it split and rejoin with no saddle, beside any path that has one. DFT didn't test that.", "reaction_energy_eV": {"rev-vdW-DF2": 1.01, "r²SCAN+rVV10": 1.13, "optB88-vdW": 0.99, "RPBE": 0.95}}, {"step": "H2* → H2(g)", "rev-vdW-DF2": [0.4, 0.4, 10.5, 11.1, 11.6], "r²SCAN+rVV10": [0.49, 0.49, 9.5, 10.3, 10.9], "optB88-vdW": [0.35, 0.35, 11.0, 11.6, 11.9], "RPBE": [0.21, 0.21, 12.6, 12.8, 13.0], "log10_prefactor": 14.7}]}]}, "competing_reactions": {"fastest_steps_of_each_reactant_and_ligand": {"MoO2F2*": [{"step": "MoO2F2* → MoOF2* + O*, with no saddle by assumption", "note": "Many starts of MoO2F2* fell apart as they relaxed on the learned potential PET-MAD, so the simulation lets it split and rejoin with no saddle, beside any path that has one. DFT didn't test that.", "reaction_energy_eV": {"rev-vdW-DF2": -0.38, "r²SCAN+rVV10": -0.44, "optB88-vdW": -0.4, "RPBE": -0.38}}, {"step": "MoO2F2* → MoOF2* + O*", "rev-vdW-DF2": [-0.38, 0.22, 10.5, 10.9, 11.2], "r²SCAN+rVV10": [-0.44, 0.19, 10.8, 11.2, 11.4], "optB88-vdW": [-0.4, 0.18, 10.9, 11.2, 11.4], "RPBE": [-0.38, 0.19, 10.8, 11.2, 11.4], "bonds_at_the_saddle": "Mo–O 2.65 Å", "log10_prefactor": 12.8}, {"step": "MoO2F2* → MoO2F* + F*", "values": "as above"}, {"step": "MoO2F2* → MoO2F2(g)", "rev-vdW-DF2": [4.05, 4.05, -24.8, -17.4, -12.2], "r²SCAN+rVV10": [4.54, 4.54, -30.0, -21.7, -15.9], "optB88-vdW": [4.08, 4.08, -25.1, -17.6, -12.4], "RPBE": [2.51, 2.51, -8.3, -3.8, -0.7], "log10_prefactor": 18.3}], "BH3*": [{"step": "BH3* → BH2* + H*", "values": "as above"}, {"step": "BH3* + F* → BH2* + HF*", "rev-vdW-DF2": [1.48, 1.75, -3.2, -0.1, 2.1], "r²SCAN+rVV10": [1.59, 1.88, -4.5, -1.2, 1.1], "optB88-vdW": [1.56, 1.84, -4.1, -0.9, 1.4], "RPBE": [1.27, 1.61, -1.7, 1.2, 3.1], "bonds_at_the_saddle": "B–H 1.82 Å, H–F 1.23 Å", "log10_prefactor": 15.3}, {"step": "BH3* → BH3(g)", "rev-vdW-DF2": [2.97, 2.97, -14.5, -9.0, -5.2], "r²SCAN+rVV10": [3.18, 3.18, -16.7, -10.9, -6.8], "optB88-vdW": [2.81, 2.81, -12.8, -7.6, -4.0], "RPBE": [2.44, 2.44, -8.8, -4.4, -1.3], "log10_prefactor": 17.1}]}, "the_precursor_alone": {"about": "One dose and purge of the precursor on the clean face at 400 °C, in rev-vdW-DF2's simulation.", "gases_given_off_less_taken_up_per_nm2": {"MoO2F2(g)": -9.6, "MoOF4(g)": 4.5, "MoOF3(g)": 0.37, "MoF5(g)": 0.014}, "left_on_each_nm2": {"O*": 14}, "doubt": "For its gases to leave at 400 °C, the model's crowding has to weaken their binding: MoOF4's by at least 1.1 eV and MoOF3's by at least 1.5 eV. On a real face they may stay, or react in another way.", "one_of_its_routes": "MoO2F2(g) → 1/2 Mo(s) + 1/2 MoOF4(g) + 3/2 O*", "steps": [{"step": "MoO2F2(g) → MoO2F2*", "values": "as above"}, {"step": "MoO2F2* → MoOF2* + O*, with no saddle by assumption", "values": "as above"}, {"step": "MoOF2* → MoF2* + O*", "times": "1/2", "rev-vdW-DF2": [-0.71, 0.24, 9.9, 10.3, 10.6], "r²SCAN+rVV10": [-0.76, 0.24, 9.9, 10.4, 10.7], "optB88-vdW": [-0.73, 0.22, 10.1, 10.5, 10.8], "RPBE": [-0.63, 0.23, 10.0, 10.4, 10.7], "bonds_at_the_saddle": "Mo–O 2.72 Å", "log10_prefactor": 12.4}, {"step": "MoF2* → MoF* + F*", "times": "1/2", "rev-vdW-DF2": [0.3, 0.93, 4.0, 5.7, 6.9], "r²SCAN+rVV10": [0.25, 0.94, 3.9, 5.6, 6.8], "optB88-vdW": [0.3, 0.93, 4.0, 5.7, 7.0], "RPBE": [0.15, 0.79, 5.5, 6.9, 8.0], "bonds_at_the_saddle": "Mo–F 2.29 Å", "log10_prefactor": 13.9}, {"step": "MoF* → Mo* + F*", "times": "1/2", "values": "as above"}, {"step": "MoOF2* + F* → MoOF3*", "times": "1/2", "rev-vdW-DF2": [0.16, 0.6, 5.6, 6.7, 7.5], "r²SCAN+rVV10": [0.23, 0.61, 5.5, 6.6, 7.5], "optB88-vdW": [0.16, 0.58, 5.9, 6.9, 7.7], "RPBE": [0.0, 0.64, 5.2, 6.4, 7.2], "bonds_at_the_saddle": "Mo–F 2.38 Å", "log10_prefactor": 12.0}, {"step": "MoOF3* + F* → MoOF4*, with no saddle by assumption", "times": "1/2", "note": "Many starts of MoOF4* fell apart as they relaxed on the learned potential PET-MAD, so the simulation lets it split and rejoin with no saddle, beside any path that has one. DFT didn't test that.", "reaction_energy_eV": {"rev-vdW-DF2": 0.59, "r²SCAN+rVV10": 0.57, "optB88-vdW": 0.61, "RPBE": 0.79}}, {"step": "MoOF4* → MoOF4(g)", "times": "1/2", "rev-vdW-DF2": [3.61, 3.61, -20.1, -13.5, -8.9], "r²SCAN+rVV10": [4.19, 4.19, -26.3, -18.6, -13.3], "optB88-vdW": [3.7, 3.7, -21.1, -14.4, -9.7], "RPBE": [2.01, 2.01, -3.1, 0.5, 3.0], "log10_prefactor": 18.2}, {"step": "Mo* → Mo(s)", "times": "1/2", "values": "as above"}]}, "by_thermodynamics": {"about": "Each reactant's most favourable overall reaction by itself or with the film, whatever its rate, among the calculated solids and this network's gases, by rev-vdW-DF2's free energy at 300 °C.", "MoO2F2": {"reaction": "1/4 Mo(s) + MoO2F2(g) → 3/4 MoO2(s) + 1/2 MoOF4(g)", "electronic energy, and free energy at 200, 300 and 400 °C with each gas at 1 bar, in eV": {"rev-vdW-DF2": [-1.27, -0.66, -0.54, -0.43], "r²SCAN+rVV10": [-1.52, -0.92, -0.8, -0.68], "optB88-vdW": [-1.39, -0.78, -0.66, -0.55], "RPBE": [-0.26, 0.34, 0.46, 0.58]}, "agreement": "The functionals disagree on the sign at 300 °C, where they differ by up to 1.26 eV, or 205% of its mean size."}, "B2H6": {"reaction": "2 Mo(s) + B2H6(g) → 2 MoB(s) + 3 H2(g)", "electronic energy, and free energy at 200, 300 and 400 °C with each gas at 1 bar, in eV": {"rev-vdW-DF2": [-2.15, -3.48, -3.68, -3.89], "r²SCAN+rVV10": [-2.09, -3.41, -3.61, -3.82], "optB88-vdW": [-1.77, -3.1, -3.3, -3.51], "RPBE": [-1.76, -3.09, -3.29, -3.5]}, "agreement": "The functionals agree on the sign at 300 °C, where they differ by up to 0.39 eV, or 11% of its mean size."}}, "decomposition_in_the_gas": {"method": "Single points in Gaussian bases in our DFT code, on PBE0-D3(BJ) structures, for the single steps that a search with the learned potential OrbMol-v2 found likeliest. Saddles have transition-state theory's rates, and bonds that break without one a ceiling, from rejoining at every collision. The rates are for 10 Pa of the vapour in 100 Pa of N2, and are forward ones alone, so less is lost where the products rejoin. Surfaces, chains and routes of several steps aren't counted, and can be far faster. Against 5 measured rates of silanes' and aluminium alkyls' eliminations at high pressure, the rates were off by a mean factor of 18.1 in ωB97M-V, 19.8 in PBE0-D3(BJ) and 86.0 in r²SCAN-D4. As free-energy barriers, in ωB97M-V, 8 differences between them of over 0.2 eV (0.68 on average) were 29% off, and 100% had the right sign. So ωB97M-V missed our pass mark (tenfold, with differences under 50% off and 85% right in sign). No transition metal's rate was checked, nor the slowing at low pressure. These rates aren't in the simulation.", "MoO2F2": {"fastest_at_400_°C": "MoO2F2 → MoO2F + F", "log10 of a ceiling on the calculated channels' forward rate per second at 200, 300 and 400 °C": {"ωB97M-V": [-42.4, -32.4, -25.4], "PBE0-D3(BJ)": [-42.2, -32.2, -25.2], "r²SCAN-D4": [-44.9, -34.4, -27.0], "ωB97M(2)": [-42.9, -32.7, -25.7], "CCSD(T)": [-42.1, -32.1, -25.1]}}, "B2H6": {"fastest_at_400_°C": "BH3 → BH + H2", "doubts": ["These are the rates of the route through single BH3 alone, and neither the vapour's rate nor a ceiling on it: at 300 °C it's mostly oligomers, which may decompose far faster by themselves.", "The splitting of B2H6 isn't counted as decomposition. In ωB97M-V, under 0.1% of the formula units in 10 Pa are single BH3 at 100 °C, and 12.3% at 400 °C. The total lacks their reactions with each other, and the oligomers' own channels."], "log10 of the calculated channels' forward rate per second at 200, 300 and 400 °C": {"ωB97M-V": [-31.9, -23.5, -17.6], "PBE0-D3(BJ)": [-34.6, -25.7, -19.4], "r²SCAN-D4": [-33.9, -25.1, -19.0], "ωB97M(2)": [-32.9, -24.3, -18.2], "CCSD(T)": [-30.6, -22.4, -16.6]}}}}, "simulated_growth": {"about": "Simulated every 25 °C. Growth is the metal's atoms a nm² in the last cycle, and counts from 0.15. It's unlimited, as in chemical vapour deposition, if it's over 30 or if a dose of the precursor by itself still deposits over a quarter as much after 200 to 1,900 s of it, on the shared steps, which lack any traps or routes that this cycle's add. That deposit may then still be changing, by tenfold or more. What one reactant deposits otherwise is named at about that share, and etching is a net loss of the metal. Such rates assume an endless supply of gas. Self-limited growth needn't be saturated, since the cycle may clear the residues that stop a reactant by itself. A window is where growth is self-limited, the metal's share of the deposit is within 9 at.% of the film's, the precursor doesn't go on depositing with its residues, and no foreign solid is named. One is named only if it's favoured at the end of every dose (in unlimited growth, of the precursor's), among the elements and the incomplete set of compounds, nearly all binary, that were calculated. The face also has to hold over one atom a nm² of each of its foreign elements, even if only in whole ligands, so a solid may be favoured within a window too. Of several, the one that gains most for each of its atoms is named, though another may be more stable. All four functionals put every checked deposition from a halide, a carbonyl or RuO4 too far uphill, by about half of its enthalpy's mean size, so a lack of growth, or etching, may be false even where they agree.", "doubt": "Near or below the simulated amounts of O*, DFT's layers rebuild the face or react, so their saturation is unsure, and a real face may go on reacting.", "rev-vdW-DF2": {"outcomes": {"50 to 75 °C": "no growth of Mo, with solid MoB2 favoured", "100 to 175 °C": "no growth of Mo, with solid B6O favoured", "200 to 650 °C": "no growth of Mo, with solid B favoured"}, "°C": [100, 150, 200, 250, 300, 350, 400], "Mo in a cycle": [0, 0, 0, 0, 0, 0, 0], "Mo from the precursor alone": [0, 0.013, 0, 0, 0, 0, 0], "at_400_°C_where_the_cycles_give_no_growth": {"left_on_each_nm2": {"B*": 25, "O*": 14}, "most_limiting_step": "The face is still slowly filling with O, of which the doses remove less than they bring."}}, "r²SCAN+rVV10": {"outcomes": {"50 °C": "no growth of Mo, with solid MoB favoured", "75 °C": "no growth of Mo, with solid MoB2 favoured", "100 to 200 °C": "no growth of Mo, with solid B6O favoured", "225 to 650 °C": "no growth of Mo, with solid B favoured"}, "°C": [100, 150, 200, 250, 300, 350, 400], "Mo in a cycle": [0, 0, 0, 0, 0, 0, 0], "Mo from the precursor alone": [0, 0, 0.015, 0, 0, 0, 0], "at_400_°C_where_the_cycles_give_no_growth": {"left_on_each_nm2": {"B*": 25, "O*": 14}, "most_limiting_step": "The face is still slowly filling with O, of which the doses remove less than they bring."}}, "optB88-vdW": {"outcomes": {"50 to 200 °C": "no growth of Mo, with solid B6O favoured", "225 to 650 °C": "no growth of Mo, with solid B favoured"}, "°C": [100, 150, 200, 250, 300, 350, 400], "Mo in a cycle": [0, 0, 0, 0, 0, 0, 0], "Mo from the precursor alone": [0, 0.007, 0.0098, 0, 0, 0, 0], "at_400_°C_where_the_cycles_give_no_growth": {"left_on_each_nm2": {"B*": 24, "O*": 14}, "most_limiting_step": "The face is still slowly filling with O, of which the doses remove less than they bring."}}, "RPBE": {"outcomes": {"50 to 75 °C": "no growth of Mo, with solid MoB2 favoured", "100 to 125 °C": "no growth of Mo, with solid B6O favoured", "150 to 650 °C": "no growth of Mo, with solid B favoured"}, "°C": [100, 150, 200, 250, 300, 350, 400], "Mo in a cycle": [0, 0, 0, 0, 0, 0, 0], "Mo from the precursor alone": [0.0082, 0, 0, 0, 0, 0, 0], "still_changing_in_the_last_cycle": "50 °C", "at_400_°C_where_the_cycles_give_no_growth": {"left_on_each_nm2": {"B*": 24, "O*": 14}}}, "rev-vdW-DF2, if every adsorbate crowds every other": {"50 to 75 °C": "no growth of Mo, with solid MoB favoured", "100 to 450 °C": "no growth of Mo, with solid B2O3 favoured", "475 to 650 °C": "no growth of Mo, with solid MoB2 favoured"}, "rev-vdW-DF2, if a metal atom can join or leave the film with one halogen, as at a kink": {"50 to 75 °C": "no growth of Mo, with solid MoB2 favoured", "100 to 175 °C": "no growth of Mo, with solid B6O favoured", "200 to 650 °C": "no growth of Mo, with solid B favoured"}}, "one_simulated_cycle": {"about": "Cycle 100 of rev-vdW-DF2's simulation at 400 °C, on each nm². Only the largest amounts are given.", "doses": [{"dose": "MoO2F2", "gases_given_off_less_taken_up": {}, "left_after_its_purge": {"B*": 25, "O*": 14}}, {"dose": "B2H6", "gases_given_off_less_taken_up": {}, "left_after_its_purge": {"B*": 25, "O*": 14}}]}, "simulated_window_up_to_400_°C": {"rev-vdW-DF2": "none", "r²SCAN+rVV10": "none", "optB88-vdW": "none", "RPBE": "none", "agreement": "No functional has one.", "rev-vdW-DF2, if every adsorbate crowds every other": "none", "rev-vdW-DF2, if a metal atom can join or leave the film with one halogen, as at a kink": "none"}}